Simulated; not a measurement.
{"formula": "SrCa2NpN4", "space_group": "Imma", "property": "band gap", "method": {"name": "HSE06, without phonons or spin–orbit coupling", "program": "dft", "known_error": "We have no test on such magnets, and in our tests on four magnetic dioxides of actinides HSE06 missed the measured gap by 0.3 eV on average."}, "notes": ["Whether the gap is direct is judged in the zone of the magnetic cell, which is twice as large as the crystal's primitive cell and folds its bands.", "Spin–orbit coupling, which is left out, splits a partly filled f shell, and may change this gap markedly.", "The remaining notes are on the crystal's structure and ground state.", "A partly filled 5f shell has several states in r²SCAN, and a calculation can end in one that is up to 0.1 eV per atom above the lowest, with another gap and another ranking of the magnetic orders.", "The ground state's moments on neptunium are the spins alone, without the orbital moments that spin–orbit coupling brings. The real moments on neptunium, and their order, may be quite different, or they may vanish.", "r²SCAN puts the filled 5f levels of neptunium too high and the empty ones too low, so the real gap may be much wider than r²SCAN's.", "r²SCAN can choose the wrong magnetic order, or give one to a crystal that really has none."], "structure": {"cell": {"a": 6.946, "b": 7.121, "c": 10.053}, "sites": [["Sr", "4c", 0.25, 0.25, 0.25], ["Ca", "4a", 0, 0, 0], ["Ca", "4d", 0.25, 0.25, 0.75], ["Np", "4b", 0, 0, 0.5], ["N", "8h", 0, 0.0081, 0.6982], ["N", "8i", 0.2316, 0.25, 0.5039]], "relaxed_in": "r²SCAN", "starting_structure": "a calculated one from the Alexandria database"}, "values": {"band_gap_eV": 2.05, "gap_type": "indirect", "least_direct_gap_eV": 2.19, "band_gap_with_spin_orbit_eV": null}, "ground_state": {"method": "r²SCAN", "program": "dft", "energy_above_hull_meV_per_atom": 69, "band_gap_eV": 1.05, "band_gap_with_spin_orbit_eV": 0.77, "magnetic_order": "antiferromagnetic"}, "notes_on_the_results": {"notes": ["HSE06 with spin–orbit coupling isn't set up here for magnets. The change that the coupling makes in r²SCAN would leave a gap of 1.77 eV, but what it does to this partly filled shell there needn't hold in HSE06."]}, "run_times": {"this_property": ["HSE06 single point with band energies, 2 runs (32 atoms, 18 k-points, bands at 7 k-points, spin-polarised): 8.0 to 16 min each on 16 vCPUs.", "PBEsol+U single point, 2 runs (32 atoms, 8 k-points, spin-polarised): 17 to 26 s each on 4 vCPUs (AMD EPYC).", "PBEsol+U search for the lowest filling of the orbitals (32 atoms, 8 k-points, spin-polarised, light settings): 14 s on 4 vCPUs (AMD EPYC).", "Together these used 6.4 vCPU-hours."]}}